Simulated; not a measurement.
{"subject": "A step of wet etching: the Si–Ge bond of SiF₃–Ge(GeH₃)₃, attacked in water by peracetic acid, as an oxidant, with 3 further water molecules", "context": "The cluster is a free molecule that stands for one site of SiGe, with no lattice to hold it. The etchant is met in mixtures of HF, H₂O₂ and acetic acid. Clusters and etchants are crossed systematically, so this needn't be a workable etch, and one step's rate isn't a film's etch rate.", "cluster_smiles": "F[Si:1](F)(F)[Ge:2]([GeH3])([GeH3])[GeH3]", "etchant_smiles": "[OH:3][O:4]C(C)=O", "numbered_atoms": "1 is the centre, 2 leaves it, and 3 or an atom like it attacks, and parts from 4. Protons on N, O, S and halogens are free to move, so the names are of the starting forms.", "total_charge": 0, "method": {"search": "A learned potential (OrbMol-v2), with a correction for the solvent that we fitted to DFT, searched at random for the complexes, intermediates and saddles, with protons passing directly or by way of the other molecules. It kept only paths on which the named etchant breaks the named bond, though a water may bind the centre too, and which leave the cluster's other bonds whole. So an attack by another of the molecules, on another bond or on a capping group may be faster. Most of that search ran on a quicker network that we taught to copy the potential, which then refined the lowest. All structures are closed shells, so no path by way of radicals, or of the solid's own electrons and holes, was searched.", "structures_and_vibrations": "B3LYP-D4 in PySCF, in a C-PCM continuum of water with SMD's radii (but at least 2 Å for metals), then converged the lowest candidates, followed each saddle downhill to both its ends by relaxations in short steps, and gave the vibrations, by differences of its forces. Its basis is def2-SVP on H to F, and def2-TZVP on heavier atoms without the main groups' f functions, with diffuse functions on N, chalcogens and halogens. Every structure, vibration and energy here is from DFT or beyond. ", "energies": "Final energies are single points by PySCF, in the def2-TZVPD basis with density fitting, in SMD's continuum of water at 25 °C, with SMD18's radii for Br and I and at least 2 Å for each metal. Elements past Kr have def2's scalar-relativistic core potentials, and there is no other relativity, no spin–orbit coupling and no counterpoise correction. The second continuum is C-PCM, with 1.2 times the van der Waals radii (1.32 Å for H, and at least 2.4 Å for metals) and no surface tensions. The values in a vacuum are on the same structures. There most ions with two or more negative charges don't bind their last electrons, which only the basis holds in.", "charges_and_bond_orders": "Charges, Wiberg's bond orders (both in intrinsic atomic orbitals) and frontier levels are ωB97M-V's in SMD. Atoms are numbered by their lines in that point's own structure, and angles are in degrees.", "free_energies": "A free energy adds to each method's energy the zero-point and thermal terms of a rigid rotor and harmonic oscillator, with Grimme's free-rotor entropy for soft modes, at 1 mol/L. Each state is the lowest arrangement that was found for it, with no symmetry number or entropy of conformers, so values are for one bond. Changes of conformer and of hydrogen bonds, the moves of protons away from an intermediate's centre or within the reactants' and products' complexes, and a metal's uptake of water are all taken to be fast.", "barriers_and_rates": "The barrier is the largest rise in free energy along the path, from the separate reactants, their complex, or any intermediate that is reached before that rise's top. B3LYP-D4, with estimated thermal terms, judges which minima off the path are so reached. But where such a minimum seemed deep enough to raise the barrier, and its way in lay within about 30 kJ/mol of that top, ωB97M-V at 25 °C settles it for all methods. Every method's barrier is along the path that is lowest by ωB97M-V, which needn't be its own lowest. Rates are Eyring's, with no tunnelling or recrossing. The continuum is that of pure water at 25 °C at every temperature, which is a rough stand-in for a hot or concentrated bath, and its own entropy is counted in the energy. Bringing molecules together costs a gas's entropy here, so a barrier from the separate reactants probably grows too fast with temperature, by roughly 15 kJ/mol in 100 K, and these rates give no reliable activation energy."}, "known_errors": "These calculations missed their check against measurements, in every method. On 31 measured rates of molecules in water, ωB97M-V's barriers are 13 kJ/mol (17%) off on average, which is over a hundredfold in rate. It orders 49 of 53 clearly different pairs of molecules' rates rightly, but its differences are about as far off as the measured ones are large. Against 19 etch rates of Si, Ge and their compounds, each taken as one site's barrier, it's 27 kJ/mol (30%) off, and orders only 16 of 21 clear pairs rightly, so it doesn't predict selectivities. Its 22 activation energies are 30 kJ/mol (51%) too low on average. No molecule tested an oxidation, fluoride's attack on Si, or any bond of Si or Ge but Si–O, and nothing tested HfO₂, ZrO₂, a low-k film or any III–V compound but AlN. For bonds of Ge, ωB97M-V rightly makes SiGe slower than Si in TMAH, but with a barrier 40 kJ/mol (46%) too high. That of Ge in H₂O₂ is 57 (83%) too high, which wrongly makes it slower than Si there, though it really etches far faster. In our oxidations by peroxides, ωB97M-V is on average 14 kJ/mol (about 12% of the barrier) above CCSD(T) at 100 highest saddles whose O–O is over 1.7 Å, by up to 49, but on average level with it at 292 shorter ones. So a barrier with a long O–O is probably too high, and its choice between two mechanisms with unlike O–O lengths is unreliable. The products' complex is the lowest oxidised form that was found, which may lie further steps beyond the last saddle. In our own tests, three new searches in place of the one, with an earlier and less thorough way of following them up, moved 102 barriers by 4 kJ/mol (6%) on average, 13 of them by over 10, and by at most 26. Converging and vibrating the structures again in a triple-zeta basis on every atom moved 21 smaller cases' barriers by 1.2 kJ/mol (1.4%) on average, and by at most 4. The forces leave out the grid's response. Adding it, on a finer grid, moved 34 structures' free energies by 0.3 kJ/mol on average (0.4% of a typical barrier), and by at most 3.", "separate_reactants": {"about": "The zero of every level is the cluster alone at 1 mol/L, and the etchant together with its waters at 1 mol/L, each in the continuum.", "cluster": {"centre": "Si2", "centre's_charge": 1.72, "centre's_neighbours": [{"atoms": "Si2–Ge5", "group": "Ge(Ge)(Ge)(Ge), which leaves", "length_ang": 2.363, "bond_order": 0.94, "charge": -0.24}, {"atoms": "Si2–F1", "group": "F", "length_ang": 1.61, "bond_order": 0.64, "charge": -0.58, "hydrogen_bonds_accepted": 0, "angle_from_the_leaving_atom": 115}, {"atoms": "Si2–F3", "group": "F", "length_ang": 1.61, "bond_order": 0.64, "charge": -0.58, "hydrogen_bonds_accepted": 0, "angle_from_the_leaving_atom": 114}, {"atoms": "Si2–F4", "group": "F", "length_ang": 1.61, "bond_order": 0.64, "charge": -0.58, "hydrogen_bonds_accepted": 0, "angle_from_the_leaving_atom": 115}], "highest_filled_eV": -9.524, "lowest_empty_eV": 0.9, "imaginary_modes_counted_as_real_per_cm": ["24i"]}, "etchant_with_its_waters": {"molecules": "C₂H₄O₃ + 3 H₂O", "highest_filled_eV": -11.032}}, "mechanism": "oxidation in several steps", "lowest_path_found": [{"point": "the reactants' complex", "molecules": "Ge₄SiH₉F₃ + C₂H₄O₃ + 3 H₂O", "free_energy_at_25_C_kJ_per_mol": {"ωB97M-V": 24.9, "PBE0-D3(BJ)": 31.1, "r²SCAN-D4": 25.8, "LC-ωPBE-D3(BJ)": 28.4, "ωB97M-V in C-PCM": 32.0}, "energy_without_thermal_terms_by_ωB97M-V_kJ_per_mol": -36.7, "centre": "Si2", "centre's_charge": 1.7, "centre's_neighbours": [{"atoms": "Si2–Ge5", "group": "Ge(Ge)(Ge)(Ge), which leaves", "length_ang": 2.368, "bond_order": 0.93, "charge": -0.22}, {"atoms": "Si2–F1", "group": "F", "length_ang": 1.61, "bond_order": 0.64, "charge": -0.57, "hydrogen_bonds_accepted": 0, "angle_from_the_leaving_atom": 116}, {"atoms": "Si2–F3", "group": "F", "length_ang": 1.607, "bond_order": 0.64, "charge": -0.57, "hydrogen_bonds_accepted": 0, "angle_from_the_leaving_atom": 118}, {"atoms": "Si2–F4", "group": "F", "length_ang": 1.617, "bond_order": 0.63, "charge": -0.58, "hydrogen_bonds_accepted": 0, "angle_from_the_leaving_atom": 111}]}, {"point": "saddle 1", "what": "Between the two ends of its descents, Si2–O9 forms and H26 moves from O9 to O14.", "unstable_mode_per_cm": "315i", "that_mode_mostly_changes": ["O14–H26", "O9–H26"], "free_energy_at_25_C_kJ_per_mol": {"ωB97M-V": 37.2, "PBE0-D3(BJ)": 39.3, "r²SCAN-D4": 30.9, "LC-ωPBE-D3(BJ)": 35.3, "ωB97M-V in C-PCM": 44.0}, "energy_without_thermal_terms_by_ωB97M-V_kJ_per_mol": -21.2, "centre": "Si2", "centre's_charge": 1.68, "centre's_neighbours": [{"atoms": "Si2–Ge5", "group": "Ge(Ge)(Ge)(Ge), which leaves", "length_ang": 2.379, "bond_order": 0.9, "charge": -0.22}, {"atoms": "Si2–F1", "group": "F", "length_ang": 1.661, "bond_order": 0.56, "charge": -0.62, "hydrogen_bonds_accepted": 0, "angle_from_the_leaving_atom": 99}, {"atoms": "Si2–F3", "group": "F", "length_ang": 1.624, "bond_order": 0.62, "charge": -0.59, "hydrogen_bonds_accepted": 0, "angle_from_the_leaving_atom": 120}, {"atoms": "Si2–F4", "group": "F", "length_ang": 1.627, "bond_order": 0.61, "charge": -0.58, "hydrogen_bonds_accepted": 0, "angle_from_the_leaving_atom": 123}, {"atoms": "Si2–O9", "group": "OH(O)", "length_ang": 2.09, "bond_order": 0.29, "charge": -0.4, "hydrogen_bonds_accepted": 0, "angle_from_the_leaving_atom": 90}], "other_changing_bonds": [{"atoms": "O9–H26", "length_ang": 1.159, "bond_order": 0.46}, {"atoms": "O14–H26", "length_ang": 1.257, "bond_order": 0.37}]}, {"point": "intermediate 1", "what": "an adduct", "molecules": "Ge₄SiC₂H₁₂O₃F₃⁻ + H₃O⁺ + 2 H₂O", "free_energy_at_25_C_kJ_per_mol": {"ωB97M-V": 26.7, "PBE0-D3(BJ)": 26.3, "r²SCAN-D4": 14.3, "LC-ωPBE-D3(BJ)": 27.7, "ωB97M-V in C-PCM": 48.5}, "energy_without_thermal_terms_by_ωB97M-V_kJ_per_mol": -39.8, "centre": "Si2", "centre's_charge": 1.7, "centre's_neighbours": [{"atoms": "Si2–Ge5", "group": "Ge(Ge)(Ge)(Ge), which leaves", "length_ang": 2.407, "bond_order": 0.83, "charge": -0.23}, {"atoms": "Si2–F1", "group": "F", "length_ang": 1.653, "bond_order": 0.58, "charge": -0.58, "hydrogen_bonds_accepted": 1, "angle_from_the_leaving_atom": 125}, {"atoms": "Si2–F3", "group": "F", "length_ang": 1.688, "bond_order": 0.52, "charge": -0.63, "hydrogen_bonds_accepted": 0, "angle_from_the_leaving_atom": 91}, {"atoms": "Si2–F4", "group": "F", "length_ang": 1.636, "bond_order": 0.6, "charge": -0.59, "hydrogen_bonds_accepted": 0, "angle_from_the_leaving_atom": 126}, {"atoms": "Si2–O9", "group": "O(O)", "length_ang": 1.816, "bond_order": 0.49, "charge": -0.51, "hydrogen_bonds_accepted": 1, "angle_from_the_leaving_atom": 85}]}, {"point": "saddle 2", "what": "Between the two ends of its descents, Si2–O13 forms.", "unstable_mode_per_cm": "80i", "that_mode_mostly_changes": ["Si2–O13"], "free_energy_at_25_C_kJ_per_mol": {"ωB97M-V": 53.5, "PBE0-D3(BJ)": 56.0, "r²SCAN-D4": 43.0, "LC-ωPBE-D3(BJ)": 52.2, "ωB97M-V in C-PCM": 70.8}, "energy_without_thermal_terms_by_ωB97M-V_kJ_per_mol": -15.2, "centre": "Si2", "centre's_charge": 1.66, "centre's_neighbours": [{"atoms": "Si2–Ge5", "group": "Ge(Ge)(Ge)(Ge), which leaves", "length_ang": 2.391, "bond_order": 0.84, "charge": -0.23}, {"atoms": "Si2–F1", "group": "F", "length_ang": 1.685, "bond_order": 0.53, "charge": -0.63, "hydrogen_bonds_accepted": 0, "angle_from_the_leaving_atom": 97}, {"atoms": "Si2–F3", "group": "F", "length_ang": 1.659, "bond_order": 0.57, "charge": -0.61, "hydrogen_bonds_accepted": 0, "angle_from_the_leaving_atom": 108}, {"atoms": "Si2–F4", "group": "F", "length_ang": 1.712, "bond_order": 0.49, "charge": -0.6, "hydrogen_bonds_accepted": 1, "angle_from_the_leaving_atom": 98}, {"atoms": "Si2–O9", "group": "O(O)", "length_ang": 1.798, "bond_order": 0.54, "charge": -0.49, "hydrogen_bonds_accepted": 1, "angle_from_the_leaving_atom": 106}, {"atoms": "Si2–O13", "group": "O(C)", "length_ang": 2.605, "bond_order": 0.1, "charge": -0.54, "hydrogen_bonds_accepted": 0, "angle_from_the_leaving_atom": 171}]}, {"point": "intermediate 2", "what": "an adduct", "molecules": "Ge₄SiC₂H₁₂O₃F₃⁻ + H₃O⁺ + 2 H₂O", "free_energy_at_25_C_kJ_per_mol": {"ωB97M-V": 23.4, "PBE0-D3(BJ)": 25.6, "r²SCAN-D4": 10.4, "LC-ωPBE-D3(BJ)": 24.5, "ωB97M-V in C-PCM": 35.3}, "energy_without_thermal_terms_by_ωB97M-V_kJ_per_mol": -45.9, "centre": "Si2", "centre's_charge": 1.67, "centre's_neighbours": [{"atoms": "Si2–Ge5", "group": "Ge(Ge)(Ge)(Ge), which leaves", "length_ang": 2.425, "bond_order": 0.77, "charge": -0.22}, {"atoms": "Si2–F1", "group": "F", "length_ang": 1.671, "bond_order": 0.53, "charge": -0.63, "hydrogen_bonds_accepted": 0, "angle_from_the_leaving_atom": 101}, {"atoms": "Si2–F3", "group": "F", "length_ang": 1.731, "bond_order": 0.47, "charge": -0.61, "hydrogen_bonds_accepted": 1, "angle_from_the_leaving_atom": 95}, {"atoms": "Si2–F4", "group": "F", "length_ang": 1.7, "bond_order": 0.5, "charge": -0.65, "hydrogen_bonds_accepted": 0, "angle_from_the_leaving_atom": 94}, {"atoms": "Si2–O9", "group": "O(O)", "length_ang": 1.855, "bond_order": 0.47, "charge": -0.47, "hydrogen_bonds_accepted": 1, "angle_from_the_leaving_atom": 88}, {"atoms": "Si2–O13", "group": "O(C)", "length_ang": 1.915, "bond_order": 0.38, "charge": -0.52, "hydrogen_bonds_accepted": 0, "angle_from_the_leaving_atom": 169}], "imaginary_modes_counted_as_real_per_cm": ["26i"]}, {"point": "saddle 3", "what": "Between the two ends of its descents, Ge5–O9 forms, Si2–Ge5 breaks and O9–O10 breaks.", "unstable_mode_per_cm": "450i", "that_mode_mostly_changes": ["O9–O10", "Ge5–O9"], "free_energy_at_25_C_kJ_per_mol": {"ωB97M-V": 44.4, "PBE0-D3(BJ)": 37.1, "r²SCAN-D4": 3.4, "LC-ωPBE-D3(BJ)": 55.3, "ωB97M-V in C-PCM": 58.8}, "energy_without_thermal_terms_by_ωB97M-V_kJ_per_mol": -23.1, "centre": "Si2", "centre's_charge": 1.71, "centre's_neighbours": [{"atoms": "Si2–Ge5", "group": "Ge(Ge)(Ge)(Ge), which leaves", "length_ang": 2.472, "bond_order": 0.67, "charge": -0.2}, {"atoms": "Si2–F1", "group": "F", "length_ang": 1.667, "bond_order": 0.54, "charge": -0.62, "hydrogen_bonds_accepted": 0, "angle_from_the_leaving_atom": 102}, {"atoms": "Si2–F3", "group": "F", "length_ang": 1.737, "bond_order": 0.46, "charge": -0.61, "hydrogen_bonds_accepted": 1, "angle_from_the_leaving_atom": 93}, {"atoms": "Si2–F4", "group": "F", "length_ang": 1.7, "bond_order": 0.5, "charge": -0.65, "hydrogen_bonds_accepted": 0, "angle_from_the_leaving_atom": 94}, {"atoms": "Si2–O9", "group": "O(O)", "length_ang": 1.773, "bond_order": 0.53, "charge": -0.49, "hydrogen_bonds_accepted": 1, "angle_from_the_leaving_atom": 80}, {"atoms": "Si2–O13", "group": "O(C)", "length_ang": 1.875, "bond_order": 0.41, "charge": -0.54, "hydrogen_bonds_accepted": 0, "angle_from_the_leaving_atom": 164}], "other_changing_bonds": [{"atoms": "Ge5–O9", "length_ang": 2.769, "bond_order": 0.11}, {"atoms": "O9–O10", "length_ang": 1.599, "bond_order": 0.79}], "other_imaginary_modes_counted_as_real_per_cm": ["14i"]}, {"point": "the products' complex", "molecules": "Ge₄SiH₁₁O₂F₃ + C₂H₄O₂ + 2 H₂O", "free_energy_at_25_C_kJ_per_mol": {"ωB97M-V": -442.5, "PBE0-D3(BJ)": -419.8, "r²SCAN-D4": -431.4, "LC-ωPBE-D3(BJ)": -440.5, "ωB97M-V in C-PCM": -429.7}, "energy_without_thermal_terms_by_ωB97M-V_kJ_per_mol": -508.4, "centre": "Si2", "centre's_charge": 2.02, "centre's_neighbours": [{"atoms": "Si2–Ge5", "group": "Ge(Ge)(Ge)(Ge)(O), which leaves", "length_ang": 3.367, "bond_order": 0, "charge": 0.4}, {"atoms": "Si2–F1", "group": "F", "length_ang": 1.68, "bond_order": 0.55, "charge": -0.63, "hydrogen_bonds_accepted": 0}, {"atoms": "Si2–F3", "group": "F", "length_ang": 1.632, "bond_order": 0.6, "charge": -0.6, "hydrogen_bonds_accepted": 0}, {"atoms": "Si2–F4", "group": "F", "length_ang": 1.634, "bond_order": 0.59, "charge": -0.59, "hydrogen_bonds_accepted": 0}, {"atoms": "Si2–O9", "group": "OH(Ge)", "length_ang": 1.818, "bond_order": 0.46, "charge": -0.79, "hydrogen_bonds_accepted": 0}, {"atoms": "Si2–O14", "group": "OH", "length_ang": 1.645, "bond_order": 0.73, "charge": -0.89, "hydrogen_bonds_accepted": 1}]}], "barrier": {"at_25_C_kJ_per_mol": {"ωB97M-V": 53.5, "PBE0-D3(BJ)": 56.0, "r²SCAN-D4": 43.0, "LC-ωPBE-D3(BJ)": 55.3, "ωB97M-V in C-PCM": 70.8}, "range_over_the_methods_kJ_per_mol": 27.8, "that_range_as_percent_of_ωB97M-V's_barrier": 52, "by_ωB97M-V_it_runs": "from the separate reactants to saddle 2", "its_parts_by_ωB97M-V_kJ_per_mol": {"energy_in_a_vacuum": 60.9, "the_continuum": -76.0, "zero_point_energy": 5.7, "thermal_enthalpy": -4.1, "minus_T_times_entropy": 67.1}, "the_same_rise_by_the_structures'_B3LYP-D4_kJ_per_mol": 60.1}, "rates": [{"celsius": 25, "barrier_by_ωB97M-V_kJ_per_mol": 53.5, "log10_of_the_rate_per_second_with_1_mol_per_L_of_etchant": {"ωB97M-V": 3.4, "PBE0-D3(BJ)": 3.0, "r²SCAN-D4": 5.3, "LC-ωPBE-D3(BJ)": 3.1, "ωB97M-V in C-PCM": 0.4}, "log10_of_the_dilute_rate_constant_from_the_separate_reactants_by_ωB97M-V_L_per_mol_s": 3.4}, {"celsius": 80, "barrier_by_ωB97M-V_kJ_per_mol": 65.8, "log10_of_the_rate_per_second_with_1_mol_per_L_of_etchant": {"ωB97M-V": 3.1, "PBE0-D3(BJ)": 2.8, "r²SCAN-D4": 4.7, "LC-ωPBE-D3(BJ)": 2.9, "ωB97M-V in C-PCM": 0.6}}], "another_path": {"mechanism": "oxidation in several steps", "points": ["the reactants' complex", "saddle 1", "intermediate 1", {"point": "saddle 4", "what": "Between the two ends of its descents, Si2–O10 forms, Ge5–O9 forms, Si2–Ge5 breaks and O9–O10 breaks.", "unstable_mode_per_cm": "421i", "that_mode_mostly_changes": ["O9–O10", "Ge5–O9"], "free_energy_at_25_C_kJ_per_mol": {"ωB97M-V": 55.2, "PBE0-D3(BJ)": 41.1, "r²SCAN-D4": 6.7, "LC-ωPBE-D3(BJ)": 68.8, "ωB97M-V in C-PCM": 65.9}, "energy_without_thermal_terms_by_ωB97M-V_kJ_per_mol": -7.4, "centre": "Si2", "centre's_charge": 1.76, "centre's_neighbours": [{"atoms": "Si2–Ge5", "group": "Ge(Ge)(Ge)(Ge), which leaves", "length_ang": 2.476, "bond_order": 0.69, "charge": -0.19}, {"atoms": "Si2–F1", "group": "F", "length_ang": 1.632, "bond_order": 0.6, "charge": -0.59, "hydrogen_bonds_accepted": 0, "angle_from_the_leaving_atom": 127}, {"atoms": "Si2–F3", "group": "F", "length_ang": 1.674, "bond_order": 0.53, "charge": -0.62, "hydrogen_bonds_accepted": 0, "angle_from_the_leaving_atom": 89}, {"atoms": "Si2–F4", "group": "F", "length_ang": 1.635, "bond_order": 0.6, "charge": -0.6, "hydrogen_bonds_accepted": 0, "angle_from_the_leaving_atom": 126}, {"atoms": "Si2–O9", "group": "O(O)", "length_ang": 1.727, "bond_order": 0.59, "charge": -0.53, "hydrogen_bonds_accepted": 1, "angle_from_the_leaving_atom": 76}, {"atoms": "Si2–O10", "group": "O(C)(O)", "length_ang": 2.83, "bond_order": 0.04, "charge": -0.31, "hydrogen_bonds_accepted": 0, "angle_from_the_leaving_atom": 107}], "other_changing_bonds": [{"atoms": "Ge5–O9", "length_ang": 2.645, "bond_order": 0.14}, {"atoms": "O9–O10", "length_ang": 1.625, "bond_order": 0.75}]}, "the products' complex"], "barrier_at_25_C_kJ_per_mol": {"ωB97M-V": 55.2, "PBE0-D3(BJ)": 41.1, "r²SCAN-D4": 30.9, "LC-ωPBE-D3(BJ)": 68.8, "ωB97M-V in C-PCM": 65.9}}, "net_reaction": {"about": "That bond's reaction with the neutral reagent, between separate molecules in the continuum with no explicit water, each at 1 mol/L but for water, which is pure. The path's own products may differ from these, as by taking up water. Against eight measured equilibria, ωB97M-V's net reactions are 28 kJ/mol (109%) too favourable for the four in which HF replaces a borate's OH, and 6 (47%) off on average for the rest.", "smiles": "CC(=O)OO + F[Si](F)(F)[Ge]([GeH3])([GeH3])[GeH3] >> CC(=O)O + F[Si](F)(F)[O][Ge]([GeH3])([GeH3])[GeH3]", "free_energy_at_25_C_kJ_per_mol": {"ωB97M-V": -451.7, "PBE0-D3(BJ)": -430.7, "r²SCAN-D4": -437.4, "LC-ωPBE-D3(BJ)": -445.3, "ωB97M-V in C-PCM": -449.4}, "energy_without_thermal_terms_by_ωB97M-V_kJ_per_mol": -455.5}, "starts_in_the_search": 7368, "series": ["SiF₃ bound to a larger piece of Si or SiGe, in which what changes is the group that leaves", "SiF₃–Ge(GeH₃)₃ with each etchant"], "structures_ang": {"the separate cluster": ["F 1.381 2.529 -1.550", "Si 0.359 2.199 -0.351", "F -0.966 3.034 -0.725", "F 0.973 2.987 0.911", "Ge -0.016 -0.105 0.017", "Ge 2.185 -1.148 0.171", "Ge -1.272 -0.265 2.104", "Ge -1.291 -0.909 -1.905", "H 1.997 -2.652 0.444", "H 2.993 -0.519 1.321", "H 2.951 -0.962 -1.153", "H -1.559 -1.750 2.393", "H -0.448 0.329 3.263", "H -2.604 0.498 1.982", "H -0.506 -0.660 -3.206", "H -1.530 -2.421 -1.736", "H -2.648 -0.184 -1.979"], "the reactants' complex": ["F 1.322 -2.108 0.893", "Si -0.264 -2.100 1.169", "F -0.459 -1.211 2.493", "F -0.523 -3.599 1.718", "Ge -1.639 -1.618 -0.698", "Ge -3.009 -3.604 -1.078", "Ge -0.139 -1.214 -2.586", "Ge -3.012 0.325 -0.157", "O 0.287 0.682 0.478", "O 0.029 1.568 1.565", "C 1.076 1.677 2.409", "C 0.704 2.502 3.602", "O 2.153 1.147 2.218", "O 3.020 1.745 -2.142", "O 0.453 2.310 -1.522", "O 3.353 0.009 -0.051", "H -3.905 -3.370 -2.310", "H -3.908 -3.887 0.143", "H -2.119 -4.837 -1.337", "H -0.130 -2.446 -3.513", "H 1.295 -0.944 -2.099", "H -0.640 0.007 -3.382", "H -4.464 0.055 -0.603", "H -3.003 0.597 1.359", "H -2.488 1.566 -0.900", "H 2.845 0.390 0.698", "H 0.522 1.812 4.442", "H -0.201 3.095 3.424", "H 1.551 3.151 3.864", "H 0.323 1.322 -0.315", "H 3.640 2.480 -2.025", "H 1.388 2.165 -1.828", "H -0.108 1.991 -2.246", "H 3.203 1.127 -1.388", "H 2.849 -0.783 -0.297"], "saddle 1": ["F -0.573 1.119 -3.196", "Si -0.470 0.399 -1.702", "F -1.996 0.757 -1.277", "F -0.309 -1.105 -2.301", "Ge 1.344 1.663 -0.823", "Ge 2.347 2.912 -2.661", "Ge 0.465 3.219 0.846", "Ge 3.003 0.205 0.206", "O -0.521 -0.755 0.040", "O -0.601 0.010 1.235", "C -1.787 -0.148 1.874", "C -1.855 0.753 3.067", "O -2.654 -0.906 1.496", "O 0.797 -2.723 0.500", "O -0.829 -4.424 -0.626", "O -2.956 -2.727 -0.637", "H 3.576 3.700 -2.160", "H 1.340 3.919 -3.257", "H 2.808 1.966 -3.791", "H 0.844 2.758 2.267", "H 1.056 4.628 0.620", "H -1.071 3.320 0.756", "H 2.564 -0.218 1.622", "H 4.352 0.945 0.314", "H 3.217 -1.071 -0.638", "H 0.160 -1.664 0.271", "H -2.422 1.651 2.772", "H -0.857 1.062 3.401", "H -2.399 0.242 3.871", "H 0.242 -3.458 0.077", "H 1.645 -2.696 0.027", "H -1.068 -5.192 -0.086", "H -1.642 -3.852 -0.649", "H -3.003 -2.257 -1.484", "H -2.746 -2.034 0.026"], "intermediate 1": ["F 2.340 0.849 0.976", "Si 0.904 1.569 0.587", "F 1.716 2.842 -0.169", "F 0.437 2.523 1.831", "Ge -0.372 1.137 -1.408", "Ge -2.479 -0.041 -1.066", "Ge 1.057 0.023 -3.044", "Ge -0.923 3.323 -2.355", "O -0.020 0.166 1.276", "O 0.284 -0.119 2.677", "C -0.793 0.045 3.475", "C -0.426 -0.231 4.905", "O -1.887 0.382 3.075", "O 0.566 -2.245 0.429", "O -0.599 -3.279 -1.611", "O 3.010 -1.690 -0.074", "H -3.461 0.875 -0.302", "H -3.126 -0.392 -2.425", "H -2.330 -1.345 -0.258", "H 0.348 -0.051 -4.414", "H 2.367 0.821 -3.226", "H 1.436 -1.413 -2.628", "H -1.538 4.250 -1.282", "H -1.949 3.185 -3.502", "H 0.332 4.021 -2.922", "H 3.131 -1.616 -1.035", "H -0.427 0.729 5.444", "H 0.562 -0.699 4.998", "H -1.198 -0.875 5.349", "H 0.214 -1.332 0.673", "H 0.077 -2.609 -0.396", "H -0.275 -2.853 -2.423", "H -1.552 -3.088 -1.594", "H 1.557 -2.094 0.190", "H 3.018 -0.770 0.251"], "saddle 2": ["F -0.885 1.408 -2.493", "Si -1.140 0.371 -1.190", "F -2.762 0.371 -1.535", "F -1.416 -0.992 -0.193", "Ge -0.742 1.966 0.546", "Ge 0.960 3.613 -0.036", "Ge -2.816 3.215 0.876", "Ge -0.147 0.990 2.701", "O 0.472 -0.312 -1.601", "O 0.598 -1.735 -1.685", "C -0.359 -2.272 -2.466", "C -0.144 -3.733 -2.687", "O -1.270 -1.591 -2.898", "O 0.024 -2.516 1.509", "O 2.684 0.052 -0.045", "O 2.476 -2.005 1.347", "H 0.932 4.801 0.953", "H 2.386 3.018 0.009", "H 0.736 4.181 -1.455", "H -3.257 3.916 -0.430", "H -3.969 2.283 1.314", "H -2.658 4.305 1.961", "H -1.120 -0.142 3.101", "H -0.204 2.065 3.811", "H 1.281 0.405 2.697", "H 1.884 0.036 -0.626", "H 0.681 -4.121 -2.077", "H 0.083 -3.885 -3.755", "H -1.078 -4.265 -2.456", "H -0.472 -1.955 0.872", "H -0.296 -2.242 2.384", "H 2.592 0.856 0.493", "H 1.450 -2.228 1.413", "H 2.585 -1.122 0.766", "H 2.914 -2.735 0.875"], "intermediate 2": ["F -1.381 -2.269 -1.776", "Si -0.587 -1.544 -0.497", "F 0.632 -1.006 -1.603", "F -1.651 -2.285 0.601", "Ge -1.725 0.595 -0.391", "Ge -0.799 2.324 -1.840", "Ge -4.028 0.272 -1.149", "Ge -1.948 1.482 1.872", "O 0.462 -0.983 0.926", "O 1.439 -1.983 1.355", "C 1.351 -3.058 0.613", "C 2.289 -4.157 0.941", "O 0.508 -3.102 -0.301", "O 2.866 0.485 -1.470", "O 1.344 3.445 1.201", "O 2.147 1.023 0.906", "H -0.933 1.922 -3.328", "H 0.701 2.587 -1.580", "H -1.532 3.676 -1.668", "H -4.742 -0.829 -0.328", "H -4.081 -0.161 -2.633", "H -4.881 1.558 -1.021", "H -0.588 1.699 2.574", "H -2.691 2.840 1.894", "H -2.758 0.508 2.761", "H 1.021 3.797 0.354", "H 2.937 -3.890 1.783", "H 1.698 -5.055 1.178", "H 2.891 -4.372 0.044", "H 0.569 3.458 1.787", "H 2.522 0.885 -0.048", "H 3.657 -0.076 -1.502", "H 2.107 -0.117 -1.636", "H 1.397 0.354 0.976", "H 1.784 1.978 1.002"], "saddle 3": ["F 0.860 -2.262 -1.685", "Si 0.263 -1.359 -0.418", "F -0.092 -0.106 -1.569", "F 0.483 -2.693 0.611", "Ge 2.290 -0.197 0.391", "Ge 2.341 0.377 2.760", "Ge 2.754 1.833 -0.882", "Ge 4.160 -1.733 0.018", "O -0.425 -0.393 0.900", "O -1.999 -0.640 1.035", "C -2.353 -1.468 0.110", "C -3.796 -1.812 0.021", "O -1.500 -1.939 -0.684", "O -0.806 2.290 0.811", "O -2.460 0.782 -2.414", "O -2.922 2.341 -0.496", "H 1.389 1.551 3.078", "H 1.902 -0.825 3.628", "H 3.756 0.791 3.230", "H 1.670 2.917 -0.659", "H 2.799 1.549 -2.401", "H 4.107 2.474 -0.491", "H 5.497 -1.133 0.512", "H 4.322 -2.062 -1.484", "H 3.943 -3.068 0.768", "H -3.080 0.037 -2.459", "H -4.180 -1.397 -0.924", "H -3.895 -2.907 -0.020", "H -4.357 -1.399 0.867", "H -2.789 1.675 -1.296", "H -0.556 1.332 0.843", "H -1.591 0.387 -2.168", "H -0.085 2.726 0.327", "H -2.018 2.340 0.072", "H -3.633 1.991 0.070"], "the products' complex": ["F -0.025 3.070 2.510", "Si 0.166 1.946 1.276", "F -0.688 2.890 0.256", "F 1.789 2.117 1.355", "Ge 1.838 -0.464 -0.378", "Ge 0.968 -1.945 -2.117", "Ge 2.129 -1.570 1.784", "Ge 3.742 0.894 -1.093", "O 0.453 0.830 -0.130", "O -1.362 0.691 -1.967", "C -2.377 0.022 -2.185", "C -3.155 0.140 -3.461", "O -2.853 -0.863 -1.343", "O -0.578 0.726 2.090", "O -1.590 1.130 4.554", "O -1.636 -1.410 0.849", "H 0.722 -1.176 -3.427", "H -0.332 -2.629 -1.661", "H 2.046 -3.021 -2.357", "H 2.378 -0.542 2.902", "H 0.903 -2.432 2.135", "H 3.365 -2.482 1.653", "H 4.596 1.325 0.114", "H 3.215 2.145 -1.821", "H 4.618 0.073 -2.060", "H -0.895 -2.007 0.659", "H -2.930 -0.744 -4.081", "H -4.235 0.135 -3.256", "H -2.866 1.045 -4.008", "H -0.309 0.727 -0.784", "H -0.920 0.913 3.003", "H -1.088 1.777 5.075", "H -1.571 0.319 5.087", "H -1.227 -0.638 1.319", "H -2.292 -0.993 -0.493"], "saddle 4": ["F -1.648 1.776 1.793", "Si -1.049 0.268 1.617", "F -1.288 -0.129 3.226", "F -2.277 -0.683 1.107", "Ge 1.318 -0.420 1.850", "Ge 2.972 0.269 0.201", "Ge 1.261 -2.862 1.954", "Ge 1.994 0.453 4.035", "O -0.373 0.526 0.049", "O -1.430 1.003 -1.089", "C -1.068 2.113 -1.705", "C 0.084 2.916 -1.194", "O -1.737 2.424 -2.696", "O -0.098 -1.663 -1.614", "O -3.080 0.268 -3.739", "O -2.422 -1.832 -2.532", "H 2.615 -0.232 -1.213", "H 4.361 -0.295 0.576", "H 3.085 1.808 0.155", "H 0.135 -3.350 2.890", "H 1.015 -3.473 0.555", "H 2.602 -3.419 2.479", "H 1.300 -0.316 5.179", "H 1.625 1.946 4.164", "H 3.522 0.320 4.219", "H -0.082 -0.914 -0.974", "H -0.049 3.135 -0.126", "H 0.167 3.842 -1.773", "H 1.009 2.328 -1.291", "H 0.167 -2.444 -1.100", "H -1.448 -1.769 -2.126", "H -2.625 1.072 -3.378", "H -2.837 0.223 -4.677", "H -2.674 -0.937 -3.028", "H -3.047 -1.951 -1.794"]}, "run_times": ["search by a learned potential (OrbMol-v2) plus a model of solvation (35 atoms): 902 s on 32 vCPUs (Intel Xeon).", "convergence of saddles, with the descents to their ends, by B3LYP-D4 in C-PCM water, in PySCF, 4 runs (35 atoms): 2,239 to 3,980 s each on 16 vCPUs (AMD EPYC, Intel Xeon).", "relaxation of the lowest candidates by B3LYP-D4 in C-PCM water, in PySCF, 5 runs (35 atoms): 888 to 1,697 s each on 16 vCPUs (AMD EPYC, Intel Xeon).", "vibrations by B3LYP-D4 in C-PCM water, in PySCF, 18 runs (35 atoms): 1,140 to 2,505 s each on 32 vCPUs (AMD EPYC, Intel Xeon).", "def2-TZVPD single points in PySCF, in four functionals in SMD water, and in ωB97M-V also in C-PCM and a vacuum, 9 runs (35 atoms): 892 to 1,952 s each on 16 vCPUs (AMD EPYC, Intel Xeon).", "search by a learned potential (OrbMol-v2) plus a model of solvation, 3 runs (17 to 18 atoms): 29 to 634 s each on 16 vCPUs (AMD EPYC).", "relaxation of the lowest candidates by B3LYP-D4 in C-PCM water, in PySCF, 2 runs (17 to 18 atoms): 483 to 614 s each on 8 vCPUs (AMD EPYC).", "vibrations by B3LYP-D4 in C-PCM water, in PySCF, 3 runs (17 to 18 atoms): 214 to 594 s each on 16 vCPUs (AMD EPYC).", "relaxation of the lowest candidates by B3LYP-D4 in C-PCM water, in PySCF, 3 runs (8 to 18 atoms): 30 to 246 s each on 4 vCPUs (AMD EPYC).", "search by a learned potential (OrbMol-v2) plus a model of solvation, 2 runs (8 to 9 atoms): 22 to 279 s each on 4 vCPUs (AMD EPYC).", "vibrations by B3LYP-D4 in C-PCM water, in PySCF, 2 runs (8 to 9 atoms): 50 to 58 s each on 4 vCPUs (AMD EPYC).", "def2-TZVPD single points in PySCF, in four functionals in SMD water, and in ωB97M-V also in C-PCM and a vacuum, 5 runs (8 to 18 atoms): 44 to 641 s each on 4 vCPUs (AMD EPYC, Intel Xeon)."]}